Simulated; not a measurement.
{"formula": "Ba(O2)5", "space_group": "P4/mcc", "property": "electric field gradients and quadrupole couplings", "method": {"name": "r²SCAN+rVV10", "program": "dft", "known_error": "In our tests on 74 crystals, none a known magnet or with a U, 83 quadrupole couplings lay typically 10% from the measured ones, but small ones can be far off, and in four salts with nearly degenerate d orbitals Fe's Mössbauer splittings were mostly 1.6 to 3 times too large."}, "notes": ["The gradients are for atoms at rest. Vzz is the tensor's principal value of largest size. A coupling is the size of eQVzz/h, for the isotope's tabulated quadrupole moment Q (Stone, IAEA, INDC(NDS)-0833, 2021). A site's number counts its element's sites in the structure's order.", "The gradients are those of the magnetic state, whose order, uneven filling of the orbitals or slight distortion can give a site a gradient or an asymmetry that the structure's symmetry forbids. Where it makes a site's atoms differ, the largest is given. An NQR line leaves out the hyperfine field of that order, which would split it.", "The remaining notes are on the crystal's structure and ground state.", "Where the moments lie on non-metals, the gap in r²SCAN+rVV10 can be far narrower than a hybrid functional's.", "r²SCAN+rVV10 can choose the wrong magnetic order, or give one to a crystal that really has none."], "caution": "Some of these results are doubtful; see the notes after them.", "values": {"sites": {"Ba": {"Vzz_1e21_V_per_m2": 6.18, "asymmetry": 0.0, "isotope": "137Ba", "quadrupole_coupling_size_MHz": 35.3, "highest_NQR_line_MHz": 17.6}, "O1": {"Vzz_1e21_V_per_m2": 14.4, "asymmetry": 0.0, "Vzz_axis": "along c (towards a neighbouring O)", "isotope": "17O", "quadrupole_coupling_size_MHz": 8.89, "highest_NQR_line_MHz": 2.67}, "O2": {"Vzz_1e21_V_per_m2": 18.4, "asymmetry": 0.84, "Vzz_axis": "at right angles to c (towards a neighbouring O)", "isotope": "17O", "quadrupole_coupling_size_MHz": 11.4, "highest_NQR_line_MHz": 3.09}}}, "structure": {"cell": {"a": 5.759, "c": 10.014}, "sites": [["Ba", "2a", 0, 0, 0.25], ["O", "4h", 0.5, 0.5, 0.0601], ["O", "16n", 0.0413, 0.3994, 0.1014]], "relaxed_in": "r²SCAN+rVV10", "starting_structure": "a calculated one from the Materials Project"}, "ground_state": {"method": "r²SCAN+rVV10", "program": "dft", "energy_above_hull_meV_per_atom": 168, "magnetic_order": "ferrimagnetic", "kind_of_order_is_decided_in_this_method": false}, "notes_on_the_results": {"notes": ["By Löwdin's projections, O1's p orbital along the axis of Vzz holds 1.17 electrons, and the two across it 1.49 each on average; O2's p orbital along the axis of Vzz holds 1.14 electrons, and the two across it 1.59 each on average. These counts move charge from anions to cations, so they compare only between sites with like neighbours, and to about 0.03 electron. In our tests such counts followed large changes of a gradient, but not always those of about 10%.", "Where the asymmetry is near 1, Vzz's sign and axis say little.", "The remaining notes are on the crystal's structure and ground state.", "The magnetic order is undecided, since the lowest states are too close to rank with confidence.", "The gap depends on the order: in r²SCAN+rVV10 and on the same k-points, another state, with opposed spins and no net moment, has a gap that is 0.15 eV wider."]}, "run_times": {"this_property": ["r²SCAN+rVV10 single point with electric field gradients (22 atoms, 128 k-points, spin-polarised): 23 s on 16 vCPUs (AMD EPYC).", "r²SCAN+rVV10 single point (22 atoms, 128 k-points, spin-polarised): 24 s on 16 vCPUs (AMD EPYC).", "Together these used 13 vCPU-minutes."]}}